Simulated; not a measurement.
{"formula": "Zr2W4Zn3C3", "space_group": "C2/c", "property": "relaxed structure and formation energy", "method": {"name": "r²SCAN", "program": "our DFT code", "known_error": "On alloys and other crystals with few anions or none in our tests, it missed measured formation enthalpies by 0.05 eV per atom and volumes by 1.5% on average. Its competing phases and elements may have used any of our builds. Put on one zero, their energies agreed within 0.13 meV per atom in nine of ten, but about one magnetic run in fifty ended in another state."}, "notes": ["A learned potential took the relaxation's first steps, and DFT finished it. No distortion of lower symmetry was looked for, except any that an order of spins or orbitals brings, so the crystal may be unstable against one.", "The values with spin–orbit coupling rest on a further run, with no atom moved. All the others leave it out. In our tests on six compounds, our DFT code and VASP differed by 0.01 eV per atom on average in the coupling's effect on the formation energy.", "The hull is built from a list of measured and predicted phases of these elements, in the same method. Most of those were relaxed by a learned potential and then loosely by DFT, which in a few left the potential's cell as it was.", "In our tests the cohesive energies of 22 transition metals missed by 0.4 eV per atom on average, and a compound carries its elements' errors in proportion.", "The states at the Fermi level are averaged over about 0.1 eV.", "A label such as W1 counts that element's sites, in the structure's order.", "Our list of phases has no other structure of this formula, so none was compared."], "structure": {"cell": {"a": 9.251, "b": 5.355, "c": 13.853, "beta": 103.25}, "sites": [["Zr", "8f", 0.0422, 0.0815, 0.8863], ["W", "8f", 0.1105, 0.4079, 0.0799], ["W", "8f", 0.2273, 0.4207, 0.42], ["Zn", "4e", 0, 0.4282, 0.25], ["Zn", "8f", 0.2444, 0.1583, 0.2513], ["C", "4c", 0.25, 0.25, 0], ["C", "8f", 0.0828, 0.2477, 0.4999]], "relaxed_in": "r²SCAN", "before_relaxation": {"source": "a calculated one from the Open Quantum Materials Database", "space_group": "C2/c", "cell": {"a": 9.315, "b": 5.386, "c": 13.947, "beta": 103.32}, "sites": [["Zr", "8f", 0.0428, 0.0819, 0.8879], ["W", "8f", 0.1105, 0.4083, 0.0799], ["W", "8f", 0.2268, 0.4204, 0.42], ["Zn", "4e", 0, 0.4297, 0.25], ["Zn", "8f", 0.2427, 0.1556, 0.2514], ["C", "4c", 0.25, 0.25, 0], ["C", "8f", 0.0828, 0.248, 0.5]]}}, "values": {"formation_energy_eV_per_atom": -0.296, "energy_above_hull_meV_per_atom": 74, "cohesive_energy_eV_per_atom": 6.17, "band_gap_eV": 0.0, "states_at_fermi_level_per_eV_per_atom": 0.38, "unenhanced_sommerfeld_coefficient_mJ_per_K2_per_mol_of_atoms": 0.89, "density_g_per_cm3": 11.44, "volume_Å3_per_atom": 13.92, "magnetic_order": "none", "formation_energy_with_spin_orbit_eV_per_atom": -0.285, "band_gap_with_spin_orbit_eV": 0.0, "states_at_fermi_level_with_spin_orbit_per_eV_per_atom": 0.38, "dimensions_of_bonding": 3, "is_polar": false, "nearest_neighbours_Å": {"W–C": 2.06, "Zr–C": 2.33, "Zn–Zn": 2.67}, "neighbours": {"Zr": "3 C (1 at 2.33, 1 at 2.34 and 1 at 2.37 Å), 8 W at 3.05 to 3.17 Å, 6 Zn at 3.16 to 3.35 Å and 2 Zr at 3.53 and 3.68 Å", "W1 and W2": "3 C at 2.06 to 2.14 Å, 3 Zn at 2.76 to 2.78 Å, 5 W at 2.82 to 3.13 Å and 4 Zr at 3.05 to 3.17 Å", "Zn1 and Zn2": "4 Zn at 2.67 to 2.68 Å, 4 W at 2.76 to 2.78 Å and 4 Zr at 3.16 to 3.35 Å", "C1": "4 W (2 at 2.06 and 2 at 2.07 Å) and 2 Zr at 2.37 Å [CW₄Zr₂ octahedron, angles 86 to 94°]", "C2": "4 W (2 at 2.06, 1 at 2.13 and 1 at 2.14 Å) and 2 Zr at 2.33 and 2.34 Å [CW₄Zr₂ octahedron, angles 83 to 98°]"}, "lowest_mixture_of_other_formulas": [{"formula": "Zr6Zn23C", "space_group": "Fm-3m", "share_of_atoms": 0.326, "formation_energy_eV_per_atom": -0.362, "structure_is_by_analogy": true}, {"formula": "WC", "space_group": "P-6m2", "share_of_atoms": 0.275, "formation_energy_eV_per_atom": -0.177, "structure_is_from": "the Materials Project"}, {"formula": "ZrC", "space_group": "Fm-3m", "share_of_atoms": 0.203, "formation_energy_eV_per_atom": -1.003, "structure_is_from": "the Materials Project"}, {"formula": "W", "share_of_atoms": 0.196}], "energy_above_that_mixture_meV_per_atom": 74}, "notes_on_the_results": {"notes": ["Through its 3 C, Zr shares edges with 1 Zr and 2 W, and corners with 1 Zr (Zr–C–Zr 180°) and 8 W. Through its 3 C, each W shares edges with 1 Zr and 2 W, and corners with 4 Zr and 5 W (W–C–W 94 to 180°). That count leaves out Zn.", "The formation energy is relative to ω-Zr (lower in r²SCAN than its usual form), bcc W, hcp Zn and graphite.", "No lower state came from starting with parallel or opposed spins."]}, "run_times": {"relaxation_and_ground_state": ["The learned potential PET-MAD, first guess at the structure, which DFT may not use (24 atoms): 19 s on 4 vCPUs (AMD EPYC).", "Our DFT code, r²SCAN single point, 13 runs: from 9 s (24 atoms, 96 k-points, light settings) to 71 s (48 atoms, 48 k-points, spin-polarised, light settings) on 16 vCPUs, summing to 7.0 min.", "Our DFT code, r²SCAN relaxation (24 atoms, 120 k-points, 6 steps): 36 s on 16 vCPUs (Intel Xeon).", "Our DFT code, r²SCAN single point with band energies (24 atoms, 144 k-points, bands at 164 k-points): 20 s on 16 vCPUs (AMD EPYC).", "Our DFT code, r²SCAN single point with density of states (24 atoms, 64 k-points, 512-point k-mesh for the density of states): 37 s on 16 vCPUs (Intel Xeon).", "Our DFT code, r²SCAN+SOC single point with density of states (24 atoms, 64 k-points, 512-point k-mesh for the density of states): 2.1 min on 16 vCPUs (Intel Xeon).", "Together these used 2.9 vCPU-hours."]}}